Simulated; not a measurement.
{"formula": "Ti4Pd5Ag", "space_group": "P4/mmm", "property": "a calculation that gave no result", "of": {"calculation": "magnetocrystalline anisotropy", "settings": {"functional": "r2SCAN", "self-consistent": false}}, "method": {"name": "magnetocrystalline anisotropy, for the crystal as relaxed in r²SCAN", "program": "dft"}, "notes": ["The remaining notes are on the crystal's structure and ground state.", "r²SCAN can give a metal moments that are too large, or that the real one lacks, and can choose the wrong order."], "caution": "The crystal's structure or ground state is in some doubt; see the notes after the results.", "structure": {"cell": {"a": 2.854, "c": 19.152}, "sites": [["Ti", "2g", 0, 0, 0.0997], ["Ti", "2g", 0, 0, 0.2994], ["Pd", "1c", 0.5, 0.5, 0], ["Pd", "2h", 0.5, 0.5, 0.1993], ["Pd", "2h", 0.5, 0.5, 0.3925], ["Ag", "1b", 0, 0, 0.5]], "relaxed_in": "r²SCAN", "starting_structure": "a calculated one from the Alexandria database"}, "ground_state": {"method": "r²SCAN", "program": "dft", "energy_above_hull_meV_per_atom": 47, "magnetic_order": "antiferromagnetic", "kind_of_order_is_decided_in_this_method": false}, "notes_on_the_results": {"notes": ["The anisotropy is not settled, since the spins' response to spin–orbit coupling could not be solved.", "The remaining notes are on the crystal's structure and ground state.", "The magnetic order is undecided, since the lowest states are too close to rank with confidence."]}, "run_times": {"this_calculation": ["r²SCAN single point with force-theorem magnetic anisotropy, stopped by an error (20 atoms, 169 k-points, spin-polarised): 78 s on 16 vCPUs (Intel Xeon)."]}}